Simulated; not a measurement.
{"formula": "PdGeSeS2", "space_group": "C2/m", "property": "point defect", "of": {"defect": "F on S's site", "site": ["S", "4i", 0.1294, 0, 0.9646]}, "method": {"name": "HSE06 supercell at one k-point, with the atoms held where r²SCAN+rVV10 left them after a search in PBEsol, and corrected for its size", "program": "VASP 6.6.1, with our DFT code for the band gap and the permittivities, and pydefect 0.10.1 for the correction"}, "notes": ["Charges from +1 to −1 were calculated, in a supercell of 50 atoms whose images lie 10.1 Å apart. There, at one mean-value k-point, away from Γ, VASP relaxed eleven defect structures with PBEsol, and then, with r²SCAN+rVV10, the best at each charge that the defect held. A relaxation stops, often at its first step in the second functional, once it is predicted to gain under 4 meV more in the first or 8 meV in the second, and that gain is counted. One that runs out of steps may have up to 50 meV left. The size correction (after Kumagai and Oba) uses a static permittivity of 6.4 to 11.7 by axis. Of two sites it is on the one that is lowest at a charge of +1, by 0.45 eV in PBEsol. Its other charges were started only there, and on another site its levels may differ.", "Only the nearest neighbours are listed, so longer bonds may be left out.", "The remaining notes are on the crystal's structure and ground state.", "The gap in r²SCAN+rVV10 is typically 20 to 30% too narrow, by our tests."], "caution": "Some of these results are doubtful; see the notes after them.", "structure": {"cell": {"a": 14.324, "b": 3.502, "c": 9.364, "beta": 107.33}, "sites": [["Pd", "4i", 0.1174, 0, 0.4823], ["Ge", "4i", 0.4152, 0, 0.1904], ["Se", "4i", 0.4118, 0, 0.7071], ["S", "4i", 0.1294, 0, 0.9646], ["S", "4i", 0.3251, 0, 0.3476]], "relaxed_in": "r²SCAN+rVV10", "starting_structure": "a calculated one from the Open Quantum Materials Database"}, "values": {"host_band_gap_eV": 2.04, "stable_charges": [1, 0, -1], "transition_levels": [{"charges": "+1/0", "above_valence_band_eV": 1.25, "below_conduction_band_eV": 0.79}, {"charges": "0/-1", "above_valence_band_eV": 1.38, "below_conduction_band_eV": 0.66}]}, "ground_state": {"method": "r²SCAN+rVV10", "program": "our DFT code", "energy_above_hull_meV_per_atom": 2, "magnetic_order": "none"}, "notes_on_the_results": {"notes": ["VASP then ran HSE06 on three of the defect's structures and on the perfect cell, with the atoms held. Those are the states that were stable in r²SCAN or might become so, and the hybrid hasn't tested any other charge. The valence-band top is the perfect cell's highest level, moved by r²SCAN's step from its k-point to the true top, and the gap of 2.0 eV is HSE06's by our DFT code.", "As the Fermi level rises through the gap, the defect's charge goes from +1 to 0, then −1. (+1/0) lies 1.25 eV above the valence-band top and 0.79 eV below the conduction-band bottom. (0/−1) lies 1.38 eV above the valence-band top and 0.66 eV below the conduction-band bottom.", "Counting from the valence-band top, the study from r²SCAN+rVV10's energies, in the same gap, has (+1/0) at 1.15 eV; (0/−1) at 1.32 eV.", "At a charge of +1, it has 2 Ge at 2.01 Å, where S had 2 Ge at 2.24 Å, and lies 0.8 Å off the site. At a charge of 0, with one unpaired electron and 42% of the atoms' spin on one Ge, it has 1 Ge at 1.80 Å, where S had 2 Ge at 2.24 Å (of which 1 Ge is now 2.55 Å away), and lies 0.6 Å off the site. At a charge of −1, it has 1 Ge at 1.78 Å, where S had 2 Ge at 2.24 Å (of which 1 Ge is now 2.76 Å away), and lies 0.9 Å off the site.", "The charge 0 is stable by only 0.06 eV, which is within this method's error, so it may not be stable at all."], "on_the_method": {"known_error": "Twenty donors' levels were 0.13 eV from measured ones on average, but the eight deeper than 0.1 eV were 0.3 off and the worst 1.2."}}, "run_times": {"this_property": ["Our DFT code, r²SCAN single point, 2 runs (10 atoms): 11 s (60 k-points) and 23 s (225 k-points) on 4 vCPUs (AMD EPYC).", "Our DFT code, r²SCAN single point with band energies (10 atoms, 60 k-points, bands at 104 k-points): 9 s on 16 vCPUs (AMD EPYC).", "Our DFT code, r²SCAN single point with band energies, 2 runs (10 atoms, 60 k-points): 13 s (bands at 26 k-points) and 16 s (bands at 32 k-points) on 4 vCPUs (AMD EPYC).", "Our DFT code, HSE06 single point with band energies (10 atoms, 60 k-points, bands at 5 k-points): 2.2 min on 16 vCPUs (Intel Xeon).", "Our DFT code, r²SCAN single point with band energies (10 atoms, 96 k-points, bands at 4 k-points): 10 s on 4 vCPUs (Intel Xeon).", "Our DFT code, r²SCAN DFPT Γ-point phonons, permittivity and Born charges with their ground state (10 atoms, 60 k-points, further k-points of its own for the field's response): 56 s on 16 vCPUs (Intel Xeon).", "pydefect, finite-size charge corrections, 12 runs: 2 to 3 s each on 4 vCPUs, summing to 29 s.", "Its runs, timed or not, include those on the perfect crystal, and the semilocal search for the defect's structures."]}}